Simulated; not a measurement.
{"formula": "GdFe2", "space_group": "Fd-3m", "property": "plasma frequency and Fermi velocity", "method": {"name": "r²SCAN", "program": "The DFT code and BoltzTraP2 26.3.1", "known_error": "In our tests on 28 metals, its plasma frequencies missed the measured ones by 13% in the median and were mostly too high, most of all in the magnets Fe and FeSn, at 1.7 and 2.6 times the measured."}, "notes": ["BoltzTraP2 interpolated the bands from 84 irreducible k-points. The sums over the Fermi surface are at 300 K, without spin–orbit coupling. The plasma frequency is Drude's, unscreened. All electrons are taken to have one mean free path λ, which isn't calculated. Correlations that make electrons heavier are left out.", "These are the figures of the magnetic order that is given, and can change much with that order.", "The remaining notes are on the crystal's structure and ground state.", "r²SCAN puts the magnetic metals Cr, Fe and Co too low in energy beside many of their compounds, so one that has been made can seem unstable, most of all where that element is among its competing phases.", "r²SCAN can give a metal moments that are too large, or that the real one lacks, and can choose the wrong order."], "structure": {"origin_choice": 2, "cell": {"a": 7.383}, "sites": [["Gd", "8a", 0.125, 0.125, 0.125], ["Fe", "16d", 0.5, 0.5, 0.5]], "relaxed_in": "r²SCAN", "starting_structure": "a calculated one from the Materials Project"}, "values": {"plasma_frequency_eV": 3.26, "rms_fermi_velocity_1e5_m_per_s": 2.85, "resistivity_times_mean_free_path_1e-16_ohm_m2": 15.6, "spin_polarisation_of_current_percent": -32}, "ground_state": {"method": "r²SCAN", "program": "dft", "energy_above_hull_meV_per_atom": 8, "magnetic_order": "ferrimagnetic"}, "notes_on_the_results": {"notes": ["The mean plasma frequency is 1.90 eV for the majority spin and 2.64 eV for the minority spin, which add in squares. In these sums the two spins have 0.67 and 0.17 states per eV and atom, with root-mean-square velocities of 1.86 and 5.14 × 10⁵ m/s. With one relaxation time, the current's spin polarisation is 32%, in favour of the minority spin."]}, "run_times": {"this_property": ["r²SCAN single point with band energies, 2 runs (6 atoms, 1,024 k-points, spin-polarised): 15 s (bands at 35 k-points) and 18 s (bands at 84 k-points) on 4 vCPUs (AMD EPYC).", "r²SCAN single point with band energies (6 atoms, 1,024 k-points, bands at 320 k-points, spin-polarised): 14 s on 16 vCPUs (AMD EPYC).", "BoltzTraP2, band interpolation and Boltzmann transport, 2 runs (6 atoms, 11 bands): 10 s (84 irreducible k-points) and 11 s (35 irreducible k-points) on 4 vCPUs (Intel Xeon).", "Together these used 7.3 vCPU-minutes."]}}